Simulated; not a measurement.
{"formula": "GaCrS3", "space_group": "Pnma", "property": "lattice thermal conductivity", "of": {"temperature_K": 300}, "method": {"name": "the phonons' Boltzmann equation with three-phonon, four-phonon and isotope scattering but none by spins, and wave-like tunnelling between branches, on forces from r²SCAN", "program": "The DFT code, phono3py 4.13 and FourPhonon 1.3, with our own scripts for the force constants", "known_error": "In our test of r²SCAN near 300 K on 44 crystals that are bonded in three dimensions, it lay typically 13% above single crystals' measured values and 50% above polycrystals', and one in ten was off by a factor of 2. None of those was a metal or a magnet, or held hydrogen."}, "notes": ["The conductivity is a mean over directions, for the perfect lattice as it is at 0 K, whether or not that survives to this temperature.", "The force constants were fitted to the forces in 70 randomly displaced supercells, with Born charges found by perturbation theory with PBEsol+U, on the crystal as relaxed in that, with a U of 2.8 eV on Cr.", "The forces are those of the antiferromagnetic state that was calculated, at 0 K. Heat that the spins carry is left out, and so is their scattering of phonons. That scattering would lower the lattice's part, above all where the spins are disordered. In our test at 300 K, MnF₂, MnO and MnTe, and NiO and Fe₂O₃ with a U, came out at 0.7 to 1.4 times their measured conductivities, but Cr₂O₃ at 3.4 times.", "The strongest bonds set the cubic forces' share, which says little of a loosely held atom.", "The carriers' medians are weighted by the heat that each mode carries, and that of the free path needn't be the product of the other two. These medians follow whichever modes still carry the heat, so more scattering can raise them.", "The carriers' speed along a direction is only its part that way, and the figures that name no direction are of the mean.", "Branches are counted from the lowest at each wavevector.", "The phonons' mesh has 325 wavevectors, and a listed mode's share of the heat is that of all its equivalent wavevectors together. The modes nearest Γ also stand for the longer waves that the mesh misses, so their shares, and those of the lowest frequencies, depend on the mesh.", "Tunnelling between branches is in the conductivity, and is left out of the shares of the heat and of the medians.", "The grains' walls are taken to scatter every phonon. The values by axis within one grain include tunnelling.", "The crystal is taken as perfectly ordered, and any mixing of its elements on one kind of site, as in a solid solution, would usually lower the conductivity, and greatly if their masses differ widely.", "An element's sites are numbered in the order in which the structure lists them.", "The heat capacity and the diffusivity too are the vibrations' alone.", "Wavevectors q are in the reciprocal axes of the conventional cell.", "The remaining notes are on the crystal's structure and ground state.", "r²SCAN can choose the wrong magnetic order, or give one to a crystal that really has none."], "caution": "The crystal's structure or ground state is in some doubt; see the notes after the results.", "values": {"conductivity_W_per_m_K": 18, "conductivity_by_axis_W_per_m_K": {"a": 8.9, "b": 34, "c": 10}, "isotopically_pure_conductivity_W_per_m_K": 18, "conductivity_in_100_nm_grains_W_per_m_K": 8.1, "conductivity_by_axis_within_one_100_nm_grain_W_per_m_K": {"a": 3.2, "b": 17, "c": 3.8}, "frequency_below_which_heat_is_carried_in_100_nm_grains_cm-1": {"50%": 85, "90%": 161}, "percent_of_heat_by_the_lowest_three_branches_in_100_nm_grains": 32, "lattice_thermal_diffusivity_mm2_per_s": 10, "isochoric_heat_capacity_MJ_per_m3_K": 1.75, "heat_carriers": {"median_free_path_nm": 120, "median_speed_km_per_s": 2.5, "median_lifetime_ps": 45, "percent_of_heat_capacity_that_carries_half_the_heat": 1.4}, "heat_carriers_along_the_best_direction": {"median_speed_km_per_s": 2.3, "median_lifetime_ps": 30, "percent_of_heat_capacity_that_carries_half_the_heat": 1.9}, "heat_carriers_along_the_worst_direction": {"median_speed_km_per_s": 1.8, "median_lifetime_ps": 85, "percent_of_heat_capacity_that_carries_half_the_heat": 0.24}, "frequency_below_which_heat_is_carried_cm-1": {"50%": 53, "90%": 129}, "percent_of_heat_by_frequency_cm-1": {"0 to 20": 10, "20 to 40": 21, "40 to 60": 25, "60 to 80": 13, "80 to 100": 12, "100 to 120": 8, "120 to 140": 4, "140 to 160": 3, "160 to 180": 2, "over 180": 4}, "percent_of_heat_by_branch": {"1": 21, "2": 19, "3": 8, "4": 15, "5": 6, "6": 4, "7 to 60": 27}, "modes_that_carry_the_most_heat": [{"branch": 4, "at": "q = (0, 1/13, 1/5)", "equivalent_wavevectors": 4, "frequency_cm-1": 48, "speed_km_per_s": 4.9, "lifetime_ps": 110, "percent_of_heat": 3.0}, {"branch": 4, "at": "q = (0, 1/13, 0)", "equivalent_wavevectors": 2, "frequency_cm-1": 44, "speed_km_per_s": 5.3, "lifetime_ps": 140, "percent_of_heat": 2.9}, {"branch": 1, "at": "q = (0, 0, 1/5)", "equivalent_wavevectors": 2, "frequency_cm-1": 14, "speed_km_per_s": 2.5, "lifetime_ps": 830, "percent_of_heat": 2.9}, {"branch": 2, "at": "q = (0, 1/13, 0)", "equivalent_wavevectors": 2, "frequency_cm-1": 19, "speed_km_per_s": 2.8, "lifetime_ps": 400, "percent_of_heat": 2.4}, {"branch": 4, "at": "q = (1/5, 1/13, 0)", "equivalent_wavevectors": 4, "frequency_cm-1": 50, "speed_km_per_s": 4.8, "lifetime_ps": 72, "percent_of_heat": 2.0}, {"branch": 4, "at": "q = (1/5, 1/13, 1/5)", "equivalent_wavevectors": 8, "frequency_cm-1": 53, "speed_km_per_s": 4.0, "lifetime_ps": 61, "percent_of_heat": 2.0}, {"branch": 1, "at": "q = (1/5, 1/13, 1/5)", "equivalent_wavevectors": 8, "frequency_cm-1": 25, "speed_km_per_s": 2.5, "lifetime_ps": 140, "percent_of_heat": 1.8}, {"branch": 2, "at": "q = (1/5, 1/13, 1/5)", "equivalent_wavevectors": 8, "frequency_cm-1": 37, "speed_km_per_s": 2.9, "lifetime_ps": 92, "percent_of_heat": 1.6}], "heat_capacity_weighted_anharmonic_linewidth_percent_of_frequency": 0.55, "cubic_forces_at_classical_thermal_displacements_percent_of_harmonic": 16, "four_phonon_percent_of_heat_carrying_phonons_scattering": 5, "tunnelling_percent_of_conductivity": 1}, "structure": {"cell": {"a": 9.783, "b": 3.586, "c": 11.881}, "sites": [["Ga", "4c", 0.2345, 0.25, 0.2042], ["Cr", "4c", 0.404, 0.25, 0.8903], ["S", "4c", 0.2615, 0.25, 0.3932], ["S", "4c", 0.4065, 0.25, 0.683], ["S", "4c", 0.4266, 0.25, 0.0953]], "relaxed_in": "r²SCAN", "starting_structure": "a calculated one from the Open Quantum Materials Database"}, "ground_state": {"method": "r²SCAN", "program": "dft", "energy_above_hull_meV_per_atom": 0, "magnetic_order": "antiferromagnetic"}, "notes_on_the_results": {"notes": ["The conductivity would be 6% higher without four-phonon scattering, and 4% lower in the relaxation-time approximation.", "Our own correction for the longest sound waves, which phono3py's mesh samples poorly, gives 12% of the conductivity.", "By the fitted force constants, the lowest optical mode at Γ is 37 cm⁻¹, with 49% of its kinetic energy on Ga, 39% on S (19% on S2 and 15% on S1) and 12% on Cr; and the lowest mode of the waves that double the cell, at q = (1/2, 0, 1/2), is 35 cm⁻¹, with 46% of its kinetic energy on S (18% on S3 and 14% on S1), 29% on Cr and 25% on Ga. Under 40 cm⁻¹ the fit can be off by tens of cm⁻¹, and can hide a weak instability. A mode can be low because its atoms are heavy, so these shares needn't show which atom is held most loosely.", "A separate calculation of its harmonic spectrum, by frozen waves, found no imaginary mode at its own wavevectors.", "The remaining notes are on the crystal's structure and ground state.", "Without a U, the gap in r²SCAN of a compound with moments on an open d shell can be several times too narrow."]}, "run_times": {"this_property": ["Drawing of randomly displaced supercells: 2 s on 4 vCPUs (AMD EPYC).", "r²SCAN single point, 74 runs (spin-polarised): from 19 s (60 atoms, 2×2×2 k-mesh) to 98 s (100 atoms, 12 k-points) on 16 vCPUs, summing to 52 min.", "PBEsol+U single point (20 atoms, 24 k-points, spin-polarised): 21 s on 4 vCPUs (AMD EPYC).", "PBEsol+U single point (20 atoms, 96 k-points, spin-polarised): 14 s on 16 vCPUs (AMD EPYC).", "PBEsol+U relaxation (20 atoms, 24 k-points, spin-polarised, 6 steps): 18 s on 16 vCPUs (AMD EPYC).", "PBEsol+U single point with band energies, 6 runs (20 atoms, 96 k-points, spin-polarised): from 10 s (bands at 10 k-points) to 36 s (bands at 84 k-points) on 16 vCPUs (AMD EPYC), summing to 2.2 min.", "PBEsol+U DFPT permittivity and Born charges with their ground state (20 atoms, 40 k-points, further k-points of its own for the field's response, spin-polarised): 2.6 min on 16 vCPUs (AMD EPYC).", "phono3py and FourPhonon, phonon Boltzmann transport with three-phonon scattering and randomly sampled four-phonon processes, after a fit of force constants to given forces (20 atoms, 325 three-phonon q-points): 3.4 min on 16 vCPUs (AMD EPYC).", "Together these used 16 vCPU-hours."]}}